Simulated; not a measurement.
{"material": "ZrO2 with Si on 6.25% of the cation sites, stress-free", "series": ["Fluorite oxides with 2 Si on cation sites, in a cell of 32 formula units, stress-free: the host changes", "ZrO2 with n Si on cation sites, in a cell of 32 formula units, stress-free: the number n changes", "ZrO2 with 2 X on cation sites, in a cell of 32 formula units, stress-free: the element X changes", "ZrO2 with 2 Si on cation sites, in a cell of 32 formula units, stress-free: the dopants' arrangement changes"], "method": "Plane-wave PAW DFT in our DFT code, with static nuclei, in a neutral periodic cell of 32 formula units, Zr30Si2O64. Structures were searched with the learned potential PET-MAD, which also proposed the steps, and relaxed on r²SCAN+rVV10's forces at the k-point (¼, ¼, ¼). Values in r²SCAN, PBEsol and LDA are each relaxed again in that functional, on its own lattice, and HSE06's are single points on the r²SCAN+rVV10 structures. Energies, gaps and charges are taken on four k-points that include Γ, after a search for lower electronic states, which also tries spin in the main method, and in the others if the gap is narrow. A gap is between the last filled and the first empty level there, a defect's included. The smooth cutoff is centred at 570 eV, or 510 eV in HSE06. The cell's edges are free and its angles held. The polar phase's long axis is a, its polar and spacer layers alternate along b, and its polar axis is c. Space groups are those of the pure oxides. The starting state was tested for a plateau by relaxing its atoms further, towards 0.001 eV/Å, and then its cell if they moved, and any fall of over 0.5 meV per formula unit was kept. The reversed states and any minimum on a route weren't tested so. The cations are in one fixed quasi-random arrangement. Coordinations are Hoppe's effective ones, with their weighted bond lengths. The dopants' and vacancies' sites aren't searched again in the reversed state, so it can differ in energy. Uniform reversal is a climbing elastic band on which the rows of anions along c are held in step, as is the ions' net shift along a and b. The atoms are otherwise free. A barrier is its top over the starting state. That top wasn't tested for a second unstable direction, so a lower way may lie beside it. The polarisation is half the charge that a reversal moves along c, by Berry phases. Those phases, and the images' and the reversed state's energies, are at (¼, ¼, ¼). The steepest slope is the field along c at which the band's own path would run downhill throughout. Nothing is relaxed in a field, so it only estimates the intrinsic coercive field. Real films switch by nuclei and moving walls, at lower fields. The free path holds no atoms, and its barrier depends on the cell's size. It was searched with PET-MAD, on which its way between the saddles rests. The other methods have only the saddle that is highest in the main one.", "known_errors": ["The checks against measurements give mean differences, for r²SCAN+rVV10 unless another method is named. Our marks were set beforehand. A value's is in brackets, and changes between compositions or stresses have to be within 50% of their size, with 80% going the right way.", "The polarisation by the tetragonal route, against spontaneous ones inferred from Y-doped HfO2 films: 12% off on 3 values (mark 20%). This met our marks.", "That polarisation, against √3 times the remanent one of (111) HfO2 films with Ce, Y or Zr: 2.1 times as large on 5 values (mark 20%); the changes are 46% off; 2 of 2 go the right way. This missed our marks. A remanent value counts only the part of a film that is polar and switches.", "The steepest slope of a uniform reversal's energy against its polarisation, on the route where it's least, against the coercive fields along c of (111) HfO2 films with Ce, Y or Zr: 7.7 times as large on 5 values (mark 50%). This missed our marks. Films switch by nuclei and moving walls.", "Barriers have no measured values. Other dopants weren't checked, nor the effects of vacancies or strain.", "VASP's r²SCAN+rVV10 differs by 4% on 22 barriers (of 74 meV per formula unit on average).", "In undoped crystals, on 24 barriers (of 106 meV per formula unit on average), the differences from the RPA are 5% for r²SCAN+rVV10, 7% for r²SCAN, 5% for PBEsol, 9% for LDA and 12% for HSE06.", "The free path is searched twice, the second time harder, and the lower sound one is kept. ", "Our DFT code warns that the Berry phases' mesh is coarse, but 2×2×4 k-points changed 15 polarisations by 0.3% at most.", "Another quasi-random arrangement of the dopants changed 48 uniform barriers by 11% on average, and 37 meV per formula unit at most."], "doubts": ["Some of these results are doubtful; see the notes after them."], "starting_state": {"r²SCAN+rVV10": {"a_b_c_A": [5.306, 5.049, 5.061], "volume_per_cation_site_A3": 33.89, "by_element": {"Si": {"coordination": 4.8, "bond_A": 1.736, "bader_charge_e": 3.3}, "Zr": {"coordination": 6.4, "bond_A": 2.131, "bader_charge_e": 2.69}, "O": {"coordination": 3.0, "bond_A": 2.083, "bader_charge_e": -1.36}}, "mean_anion_shifts_from_fluorite_A": {"tetragonal_along_a": 0.39, "polar_along_c": 0.215, "antipolar_along_c": 0.231}}, "gap_eV": {"r²SCAN+rVV10": 4.29, "HSE06": 5.43}}, "uniform_reversal": {"by the tetragonal structure": {"motion": "The threefold oxygens go back through their fluorite sites, and the same layers end polar.", "no_band_to_a_reversed_state": "In r²SCAN+rVV10 the reversed state relaxed to a structure nearer to the tetragonal phase. It ended 0.23 Å rms from the pure tetragonal phase, with 0 atoms over 0.7 Å from its sites, and 8% of the way to the antipolar phase.", "barrier_to_the_tetragonal_phase_meV_per_formula_unit": {"r²SCAN+rVV10": 6.7, "HSE06": 8.1}, "r²SCAN+rVV10": {"tetragonal_minimum": "yes", "anions'_mean_travel_against_the_cations_A": 0.191, "effective_charge_of_an_anion_over_that_travel_e": -1.92, "images": {"charge_switched_uC_per_cm2": [0.0, 4.6, 11.0, 15.4, 21.1, 27.4, 34.6], "energy_meV_per_formula_unit": [0.0, 3.0, 6.7, 4.4, -3.7, -13.7, -18.4], "largest_force_left_eV_per_A": 0.03}}, "top": {"r²SCAN+rVV10": {"a_b_c_A": [5.28, 5.066, 5.067], "volume_per_cation_site_A3": 33.88, "by_element": {"Si": {"coordination": 4.3, "bond_A": 1.699, "bader_charge_e": 3.3}, "Zr": {"coordination": 6.2, "bond_A": 2.127, "bader_charge_e": 2.69}, "O": {"coordination": 2.9, "bond_A": 2.075, "bader_charge_e": -1.36}}, "mean_anion_shifts_from_fluorite_A": {"tetragonal_along_a": 0.356, "polar_along_c": 0.151, "antipolar_along_c": 0.137}}, "gap_eV": {"r²SCAN+rVV10": 4.54, "HSE06": 5.68}}}, "with the layers changing roles": {"motion": "The spacer layers turn polar as the polar ones turn into spacers. Halfway is the Pbcn structure, or the tetragonal one where the antipolar shift vanishes.", "barrier_meV_per_formula_unit": {"r²SCAN+rVV10": 13.1, "r²SCAN": 17.2, "PBEsol": 15.9, "LDA": 12.1, "HSE06": 14.4}, "polarisation_uC_per_cm2": {"r²SCAN+rVV10": 39.8, "r²SCAN": 37.6, "PBEsol": 41.2, "LDA": 43.5}, "steepest_slope_as_a_field_there_and_back_MV_per_cm": {"r²SCAN+rVV10": [23.9, 7.5], "r²SCAN": [23.8, 6.8], "PBEsol": [18.5, 7.0], "LDA": [16.5, 7.5]}, "reversed_state's_energy_meV_per_formula_unit": {"r²SCAN+rVV10": 0.0, "r²SCAN": 0.0, "PBEsol": 0.0, "LDA": 0.0}, "antipolar_shift_near_halfway_A": {"r²SCAN+rVV10": 0.01, "r²SCAN": 0.01, "PBEsol": 0.01, "LDA": 0.01}, "r²SCAN+rVV10": {"note": "A structure on the way lies below both polar states, so they're only metastable against it.", "anions'_mean_travel_against_the_cations_A": 0.43, "effective_charge_of_an_anion_over_that_travel_e": -1.95, "images": {"charge_switched_uC_per_cm2": [0.0, 3.4, 7.0, 11.7, 17.4, 23.9, 30.8, 37.4, 40.0, 41.8, 45.6, 50.9, 55.8, 63.0, 71.5, 75.1, 79.5], "energy_meV_per_formula_unit": [0.0, 8.1, 13.1, 12.0, 10.2, 4.4, -5.9, -13.5, -14.3, -11.9, 7.1, 5.7, 9.7, 12.8, 8.1, 3.3, 0.0], "largest_force_left_eV_per_A": 0.07}}, "top": {"r²SCAN+rVV10": {"a_b_c_A": [5.308, 5.045, 5.054], "volume_per_cation_site_A3": 33.83, "by_element": {"Si": {"coordination": 4.8, "bond_A": 1.759, "bader_charge_e": 3.3}, "Zr": {"coordination": 6.3, "bond_A": 2.126, "bader_charge_e": 2.69}, "O": {"coordination": 3.0, "bond_A": 2.081, "bader_charge_e": -1.36}}, "mean_anion_shifts_from_fluorite_A": {"tetragonal_along_a": 0.391, "polar_along_c": 0.18, "antipolar_along_c": 0.215}}, "gap_eV": {"r²SCAN+rVV10": 4.36, "HSE06": 5.49}}}, "across the cation planes": {"motion": "The threefold oxygens go on through a plane of cations, by the Pbcm structure. That moves charge the opposite way to the other two routes.", "barrier_meV_per_formula_unit": {"r²SCAN+rVV10": 168.3, "r²SCAN": 180.4, "PBEsol": 169.5, "LDA": 166.3, "HSE06": 198.9}, "polarisation_uC_per_cm2": {"r²SCAN+rVV10": 79.9, "r²SCAN": 81.3, "PBEsol": 79.0, "LDA": 78.8}, "steepest_slope_as_a_field_there_and_back_MV_per_cm": {"r²SCAN+rVV10": [18.9, 18.9], "r²SCAN": [19.4, 19.4], "PBEsol": [17.9, 17.9], "LDA": [16.7, 16.6]}, "reversed_state's_energy_meV_per_formula_unit": {"r²SCAN+rVV10": 0.1, "r²SCAN": 0.0, "PBEsol": 0.1, "LDA": 0.1}, "r²SCAN+rVV10": {"anions'_mean_travel_against_the_cations_A": 0.835, "effective_charge_of_an_anion_over_that_travel_e": -2.02, "images": {"charge_switched_uC_per_cm2": [0.0, 9.1, 19.0, 30.4, 45.3, 61.1, 79.9, 98.8, 114.6, 129.5, 140.8, 150.7, 159.8], "energy_meV_per_formula_unit": [0.0, 10.5, 46.5, 81.4, 125.1, 156.8, 168.3, 156.6, 124.3, 81.2, 46.6, 10.5, 0.1], "largest_force_left_eV_per_A": 0.03}}, "top": {"r²SCAN+rVV10": {"a_b_c_A": [5.31, 4.962, 5.033], "volume_per_cation_site_A3": 33.16, "by_element": {"Si": {"coordination": 3.9, "bond_A": 1.672, "bader_charge_e": 3.28}, "Zr": {"coordination": 6.1, "bond_A": 2.127, "bader_charge_e": 2.67}, "O": {"coordination": 2.8, "bond_A": 2.058, "bader_charge_e": -1.36}}, "mean_anion_shifts_from_fluorite_A": {"tetragonal_along_a": 0.377, "polar_along_c": 0.629, "antipolar_along_c": 0.629}}, "gap_eV": {"r²SCAN+rVV10": 4.34, "HSE06": 5.42}}}}, "easiest_uniform_route": {"r²SCAN+rVV10": "with the layers changing roles", "r²SCAN": "with the layers changing roles", "PBEsol": "with the layers changing roles", "LDA": "with the layers changing roles", "HSE06": "with the layers changing roles"}, "lowest_free_path_found": {"search": "PET-MAD relaxed 8 paths, towards 2 reversed states. The one that was kept, by its r²SCAN+rVV10 top, began as the route with the layers changing roles, taken as a moving front. It has 2 high summits in PET-MAD, of which r²SCAN+rVV10 refined 1.", "barrier_meV_per_formula_unit": {"r²SCAN+rVV10": 4.4, "r²SCAN": 3.9, "PBEsol": 5.7, "LDA": 1.0, "HSE06": 4.5}, "PET-MAD": {"deepest_well_on_the_way_under_both_polar_states_meV_per_formula_unit": 32}, "r²SCAN+rVV10": {"barrier_eV_per_cell": 0.14, "barrier_over_the_lowest_uniform_one": 0.34, "rows_of_oxygen_at_the_top": {"under a fifth of the way": 14, "on their way": 2, "over four fifths of the way": 0}}, "top": {"r²SCAN+rVV10": {"a_b_c_A": [5.299, 5.059, 5.064], "volume_per_cation_site_A3": 33.94, "by_element": {"Si": {"coordination": 4.1, "bond_A": 1.69, "bader_charge_e": 3.3}, "Zr": {"coordination": 6.3, "bond_A": 2.129, "bader_charge_e": 2.69}, "O": {"coordination": 3.0, "bond_A": 2.076, "bader_charge_e": -1.36}}, "mean_anion_shifts_from_fluorite_A": {"tetragonal_along_a": 0.376, "polar_along_c": 0.187, "antipolar_along_c": 0.184}}, "gap_eV": {"r²SCAN+rVV10": 4.46, "HSE06": 5.6}}}, "changes": {"from": "ZrO2, stress-free", "the barrier to uniform reversal with the layers changing roles, in meV per formula unit": "Not compared, as the two cases' bands pass by different structures halfway.", "the barrier to uniform reversal across the cation planes, in meV per formula unit": {"r²SCAN+rVV10": 39.2, "r²SCAN": 38.0, "PBEsol": 34.7, "LDA": 35.6, "HSE06": 35.1, "methods_agree_on_the_sign": "yes"}, "the barrier on the lowest free path found, in meV per formula unit": {"r²SCAN+rVV10": -37.8, "r²SCAN": -36.9, "PBEsol": -35.9, "LDA": -37.3, "HSE06": -36.4, "methods_agree_on_the_sign": "yes", "note": "The two paths lead to different reversed states, by different routes, which the methods can rank differently. The two paths differ in kind, as only one has its rows in step at its top."}, "the polarisation that reverses across the cation planes, in μC/cm²": {"r²SCAN+rVV10": 13.4, "r²SCAN": 13.5, "PBEsol": 12.8, "LDA": 12.7, "methods_agree_on_the_sign": "yes"}}, "r²SCAN+rVV10_structure_at_the_top_with_the_layers_changing_roles": {"cell_A": [[10.616, 0.0, 0.0], [0.0, 10.09, 0.0], [0.0, 0.0, 10.107]], "fractional_positions": {"Si": "0.0019 0.9955 0.0107; 0.2182 0.4983 0.2635", "Zr": "0.0130 0.0096 0.5042; 0.9933 0.2379 0.2454; 0.9850 0.2355 0.7641; 0.0214 0.5047 0.0087; 0.0090 0.5028 0.5005; 0.9931 0.7562 0.2573; 0.9915 0.7488 0.7568; 0.2382 0.0126 0.2441; 0.2348 0.9935 0.7609; 0.2719 0.2648 0.0183; 0.2606 0.2409 0.5046; 0.2297 0.5063 0.7431; 0.2701 0.7357 0.9994; 0.2590 0.7333 0.4833; 0.5045 0.0057 0.0030; 0.5091 0.0064 0.4988; 0.4932 0.2535 0.2580; 0.4792 0.2435 0.7507; 0.5227 0.5140 0.9959; 0.5172 0.5006 0.5020; 0.4923 0.7435 0.2497; 0.4797 0.7410 0.7392; 0.7364 0.0065 0.2491; 0.7291 0.0084 0.7525; 0.7581 0.2498 0.0016; 0.7673 0.2404 0.5028; 0.7458 0.5060 0.2516; 0.7412 0.5134 0.7491; 0.7665 0.7517 0.0018; 0.7627 0.7455 0.5028", "O": "0.1484 0.1569 0.1337; 0.1111 0.1391 0.3806; 0.1377 0.1400 0.6372; 0.0677 0.0956 0.8958; 0.0816 0.4091 0.1828; 0.1857 0.4058 0.4079; 0.0708 0.3978 0.6621; 0.1703 0.3884 0.9066; 0.1747 0.6154 0.1324; 0.1058 0.6237 0.3631; 0.1337 0.6431 0.6196; 0.1087 0.6309 0.8769; 0.0701 0.9126 0.1387; 0.1599 0.8860 0.3901; 0.0700 0.9025 0.6629; 0.1711 0.8739 0.9022; 0.3957 0.1316 0.1316; 0.3567 0.1066 0.3789; 0.3867 0.1088 0.6282; 0.3377 0.1227 0.8828; 0.3189 0.3874 0.1843; 0.4313 0.3380 0.4332; 0.3194 0.3480 0.6713; 0.4306 0.3532 0.9266; 0.4202 0.6423 0.1016; 0.3385 0.6003 0.3430; 0.3828 0.6079 0.6086; 0.3599 0.6085 0.8636; 0.3287 0.8673 0.1520; 0.4196 0.8420 0.4155; 0.3166 0.8453 0.6543; 0.4194 0.8602 0.8985; 0.6444 0.1415 0.1254; 0.6104 0.1393 0.3732; 0.6347 0.1437 0.6229; 0.5907 0.1385 0.8757; 0.5796 0.4061 0.1687; 0.6792 0.4000 0.4188; 0.5702 0.4092 0.6772; 0.6838 0.4128 0.9193; 0.6579 0.6386 0.1255; 0.6074 0.6357 0.3738; 0.6366 0.6408 0.6222; 0.6110 0.6516 0.8714; 0.5739 0.9050 0.1676; 0.6717 0.9017 0.4164; 0.5690 0.9030 0.6644; 0.6732 0.9103 0.9249; 0.9050 0.0948 0.1103; 0.8625 0.1089 0.3759; 0.8875 0.1086 0.6310; 0.8318 0.1353 0.8660; 0.8324 0.3443 0.1696; 0.9286 0.3459 0.4140; 0.8241 0.3517 0.6666; 0.9283 0.3544 0.9230; 0.9081 0.6195 0.1284; 0.8593 0.6151 0.3775; 0.8898 0.6145 0.6275; 0.8615 0.6250 0.8770; 0.8232 0.8453 0.1788; 0.9228 0.8509 0.4222; 0.8194 0.8471 0.6761; 0.9250 0.8776 0.9286"}}, "notes_on_the_results": {"doubts": ["In r²SCAN+rVV10 the band with the layers changing roles passes through a structure 14 meV per formula unit below both polar states. The barrier that is given counts from the start, and the climb out of that structure is larger.", "In PET-MAD the free path passes through a structure 32 meV per formula unit below both polar states. The barrier that is given counts from the start, and the climb out of that structure is larger."]}, "run_times": ["tighter r²SCAN+rVV10 relaxations of the phases in our DFT code, 12 runs (96 atoms): 66 to 469 s each on 8 vCPUs (AMD EPYC, Intel Xeon).", "one route's r²SCAN+rVV10 relaxations and elastic bands in our DFT code, with starts and steps from PET-MAD, 3 runs (96 atoms): 852 to 4,006 s each on 4 vCPUs (AMD EPYC).", "a search for paths with PET-MAD, and its r²SCAN+rVV10 saddles in our DFT code (96 atoms): 1,475 s on 8 vCPUs (AMD EPYC).", "a search for paths with PET-MAD, and its r²SCAN+rVV10 saddles in our DFT code (96 atoms): 1,030 s on 16 vCPUs (AMD EPYC).", "r²SCAN+rVV10 single points in our DFT code, with a search for lower electronic states and Bader charges (96 atoms): 1,094 s on 8 vCPUs (AMD EPYC).", "the phases, bands and saddle relaxed again in r²SCAN, in our DFT code, with steps from PET-MAD (96 atoms): 2,692 s on 4 vCPUs (AMD EPYC).", "tighter r²SCAN relaxations of the phases in our DFT code (96 atoms): 191 s on 8 vCPUs (AMD EPYC).", "r²SCAN single points in our DFT code, with a search for lower electronic states (96 atoms): 341 s on 8 vCPUs (AMD EPYC).", "the phases, bands and saddle relaxed again in PBEsol, in our DFT code, with steps from PET-MAD (96 atoms): 1,252 s on 4 vCPUs (AMD EPYC).", "tighter PBEsol relaxations of the phases in our DFT code (96 atoms): 356 s on 8 vCPUs (Intel Xeon).", "PBEsol single points in our DFT code, with a search for lower electronic states (96 atoms): 92 s on 8 vCPUs (AMD EPYC).", "the phases, bands and saddle relaxed again in LDA, in our DFT code, with steps from PET-MAD (96 atoms): 1,394 s on 4 vCPUs (AMD EPYC).", "tighter LDA relaxations of the phases in our DFT code (96 atoms): 219 s on 8 vCPUs (AMD EPYC).", "LDA single points in our DFT code, with a search for lower electronic states (96 atoms): 78 s on 8 vCPUs (AMD EPYC).", "HSE06 single points in our DFT code, with a search for lower electronic states (96 atoms): 51 s on one H200.", "r²SCAN+rVV10 single points in our DFT code, with a search for lower electronic states and Berry phases (96 atoms): 1,131 s on 8 vCPUs (AMD EPYC).", "r²SCAN single points in our DFT code, with a search for lower electronic states and Berry phases (96 atoms): 1,055 s on 8 vCPUs (AMD EPYC).", "PBEsol single points in our DFT code, with a search for lower electronic states and Berry phases (96 atoms): 244 s on 8 vCPUs (AMD EPYC).", "LDA single points in our DFT code, with a search for lower electronic states and Berry phases (96 atoms): 218 s on 8 vCPUs (AMD EPYC).", "r²SCAN+rVV10 single points in our DFT code, with a search for lower electronic states, 2 runs (96 atoms): 117 to 130 s each on 8 vCPUs (AMD EPYC)."]}